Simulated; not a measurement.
{"formula": "Cu4O(PO4)2", "space_group": "Pnma", "property": "band gap", "method": {"name": "HSE06, without phonons or spin–orbit coupling", "program": "dft", "known_error": "In our tests on nine magnetic oxides of copper, HSE06's gap was always wider than the measured one, by 1.4 eV on average."}, "notes": ["The least direct gap is taken within one spin.", "Excitations within a partly filled d shell can absorb light far below this gap.", "Coordinates of k are in the reciprocal axes of the conventional cell.", "The remaining notes are on the crystal's structure and ground state.", "r²SCAN can choose the wrong magnetic order, or give one to a crystal that really has none."], "caution": "The crystal's structure or ground state is in some doubt; see the notes after the results.", "structure": {"cell": {"a": 8.083, "b": 6.243, "c": 13.493}, "sites": [["Cu", "4c", 0.0688, 0.25, 0.0876], ["Cu", "4c", 0.357, 0.25, 0.9454], ["Cu", "8d", 0.1454, 0.0051, 0.6575], ["P", "4c", 0.1554, 0.25, 0.4175], ["P", "4c", 0.4984, 0.25, 0.6571], ["O", "4c", 0.0909, 0.25, 0.5266], ["O", "4c", 0.0986, 0.25, 0.7439], ["O", "4c", 0.121, 0.25, 0.9296], ["O", "4c", 0.3009, 0.25, 0.0898], ["O", "4c", 0.3405, 0.25, 0.4182], ["O", "8d", 0.0913, 0.0452, 0.3643], ["O", "8d", 0.1106, 0.5484, 0.152]], "relaxed_in": "r²SCAN", "starting_structure": "a calculated one from the Materials Project"}, "values": {"band_gap_eV": 3.49, "gap_type": "between opposite spins", "valence_top_at": "zone-boundary point k = (0, 0.5, 0)", "conduction_bottom_at": "zone-boundary point k = (0.5, 0, 0)", "least_direct_gap_eV": 3.62, "least_direct_gap_at": "zone-boundary point k = (0.5, 0, 0)", "sizes_of_the_largest_moments_within_atomic_spheres_μB": {"Cu": 0.77, "O": 0.15}}, "ground_state": {"method": "r²SCAN", "program": "dft", "energy_above_hull_meV_per_atom": 7, "band_gap_eV": 1.09, "magnetic_order": "ferrimagnetic"}, "notes_on_the_results": {"notes": ["The valence top is in the spin of the negative moments, and the conduction bottom in the other.", "The remaining notes are on the crystal's structure and ground state.", "Its opposed Cu moments are equal, as in an antiferromagnet, and it counts as ferrimagnetic only because the cell that was calculated lacks the symmetry that relates their sites in the structure that is given.", "In its magnetic order, a distortion shifts atoms by up to 0.04 Å, which is averaged out in the structure that is given."]}, "run_times": {"this_property": ["HSE06 single point with band energies (60 atoms, 8 k-points, bands at 5 k-points, spin-polarised): 4.4 min on 32 vCPUs (AMD EPYC)."]}}